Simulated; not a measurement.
{"formula": "Ca2Ti3O8", "space_group": "C2/m", "property": "dielectric response", "method": {"name": "r²SCAN perturbation theory, at 0 K", "program": "dft", "known_error": "In our tests against measurements, in r²SCAN, electronic permittivities under 5, in transition metals' compounds, were typically 10% off (4 crystals), and static ones over 40 were from 6 to 130% too high, the largest worst (8, mostly measured at room temperature)."}, "notes": ["The indices and the reflectance, at normal incidence, hold well below the gap and above the vibrations, and the polarisability is by Clausius and Mossotti's relation. A single permittivity is a mean over directions, and the single index and the reflectance follow from the mean electronic permittivity. The principal indices are listed lowest first, and the birefringence is their spread.", "Tensors have x along a and y in the plane of a and b, and a Born tensor is that of the atom at its site's listed position, with a row for each direction of the field. An element's sites are numbered in the structure's order.", "The listed frequencies are harmonic, at Γ and transverse, with each degenerate set given once. Stability away from Γ wasn't calculated.", "The remaining notes are on the crystal's structure and ground state.", "In a wide-gap oxide of Ti, V, Nb, Ta, Mo or W, the gap in r²SCAN is typically 0 to 15% below the measured edge of absorption, by our tests."], "structure": {"cell": {"a": 11.133, "b": 6.07, "c": 5.05, "beta": 110.51}, "sites": [["Ca", "4i", 0.2747, 0, 0.8383], ["Ti", "2a", 0, 0, 0], ["Ti", "4h", 0, 0.2662, 0.5], ["O", "4i", 0.0995, 0, 0.4054], ["O", "4i", 0.3965, 0, 0.548], ["O", "8j", 0.1037, 0.2201, 0.8932]], "relaxed_in": "r²SCAN", "starting_structure": "a calculated one from the Materials Project"}, "values": {"static_permittivity": 44.9, "electronic_permittivity": 4.45, "ionic_permittivity": 40.4, "refractive_index": 2.11, "principal_refractive_indices": [1.894, 2.199, 2.218], "birefringence": 0.324, "reflectance_below_the_gap": 0.127, "electronic_polarisability_Å3_per_formula_unit": 20.4, "static_permittivity_tensor": [[18.3, 0, -17.5], [0, 64.8, 0], [-17.5, 0, 51.5]], "electronic_permittivity_tensor": [[3.67, 0, -0.31], [0, 4.92, 0], [-0.31, 0, 4.75]], "born_charges_e": [{"site": "Ca", "mean": 2.61, "tensor": [[3.22, 0, 0.36], [0, 2.2, 0], [0.55, 0, 2.42]]}, {"site": "Ti1", "mean": 5.29, "tensor": [[4.19, 0, -1.87], [0, 5.02, 0], [-2.86, 0, 6.66]]}, {"site": "Ti2", "mean": 4.82, "tensor": [[2.53, 0, -0.41], [0, 6.69, 0], [-0.12, 0, 5.24]]}, {"site": "O1", "mean": -2.59, "tensor": [[-1.71, 0, 0.2], [0, -2.79, 0], [0.28, 0, -3.28]]}, {"site": "O2", "mean": -2.43, "tensor": [[-2.08, 0, 0.47], [0, -3.94, 0], [0.42, 0, -1.27]]}, {"site": "O3", "mean": -2.53, "tensor": [[-2.03, -0.64, 0.15], [-0.71, -2.34, 0.65], [0.15, 0.53, -3.22]]}], "infrared_active_frequencies_cm-1": [121, 131, 194, 215, 224, 244, 297, 328, 331, 350, 425, 438, 480, 507, 539, 596, 612, 646], "permittivity_that_each_adds": [5.67, 13.5, 8.24, 3.03, 3.46, 1.46, 2.47, 0.22, 0.48, 0.35, 0.35, 0.14, 0.13, 0.06, 0.44, 0.06, 0.29, 0.03], "other_optical_frequencies_cm-1": [82, 195, 215, 227, 254, 260, 330, 381, 392, 403, 421, 427, 452, 545, 564, 592, 685, 697], "highest_polar_longitudinal_frequency_cm-1": 756}, "ground_state": {"method": "r²SCAN", "program": "dft", "energy_above_hull_meV_per_atom": 9, "magnetic_order": "none"}, "notes_on_the_results": {"notes": ["Of the 40.4 that the ions add to the mean permittivity, 13.5 comes from the vibration at 131 cm⁻¹ (kinetic energy 67% Ti and 24% O), 8.24 from that at 194 cm⁻¹ (56% Ti, 34% O and 10% Ca) and 5.67 from that at 121 cm⁻¹ (92% Ti). The polar vibrations' mean frequency, weighted by what each adds and taken over inverse squares, is 159 cm⁻¹.", "The lowest optical vibration's kinetic energy is 89% Ti, and the highest one's 95% O.", "The structure's symmetry forbids piezoelectricity."]}, "run_times": {"this_property": ["r²SCAN DFPT Γ-point phonons, permittivity and Born charges with their ground state (13 atoms, 60 k-points, 96-point k-mesh for the field's response in a reduced basis): 3.0 min on 16 vCPUs (AMD EPYC)."]}}